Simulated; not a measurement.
{"material": "amorphous As₃₃S₃₉Se₂₈", "nominal_atomic_percent": {"As": 33.0, "S": 39.0, "Se": 28.0}, "how_its_cells_were_made": "A learned potential (a NEP) cooled 6 melts of about 100 atoms (starting temperature 1200 K) at 0.7 K/ps, under 0.3 GPa, and another, PET-MAD, annealed them. VASP, in r²SCAN+rVV10 without spin, then relaxed each glass's atoms and volume at 0 K. The melts were cooled under a load, which was chosen to bring six trial glasses near their measured densities. So fast a quench leaves more disorder than a real glass has, and the composition may really crystallise or unmix.", "cell": "Number 4 of 6. One cell's values scatter about the glass's.", "atoms_in_the_cell": {"As": 34, "S": 40, "Se": 29}, "structure": {"method": "A learned potential's quench, last relaxed in r²SCAN+rVV10 by our DFT code.", "cubic_cell_side_angstrom": 14.276, "positions_angstrom": {"As": [[0.08, 3.5, 1.99], [14.14, 10.58, 9.83], [0.83, 9.6, 3.19], [10.9, 2.71, 1.89], [2.89, 3.34, 11.31], [10.07, 10.24, 7.55], [12.86, 12.3, 12.39], [8.64, 9.56, 10.84], [5.49, 8.43, 13.54], [2.13, 13.66, 8.97], [5.5, 13.88, 10.11], [6.99, 12.21, 6.02], [2.97, 5.11, 3.08], [11.23, 4.0, 7.23], [4.71, 0.29, 6.9], [1.39, 8.61, 6.34], [1.93, 5.34, 14.05], [8.59, 10.29, 2.23], [2.03, 9.61, 13.96], [12.22, 10.84, 1.32], [7.21, 1.27, 0.49], [0.81, 12.57, 1.14], [11.56, 6.85, 5.75], [4.46, 1.98, 4.16], [3.69, 11.37, 5.99], [12.34, 7.39, 10.78], [13.08, 0.39, 8.83], [8.94, 13.69, 3.26], [10.34, 4.19, 11.38], [4.54, 13.67, 13.44], [0.9, 5.87, 8.92], [6.92, 4.47, 1.4], [11.17, 0.51, 5.66], [9.82, 1.29, 9.28]], "S": [[3.29, 4.01, 1.1], [12.66, 7.93, 7.5], [11.78, 10.53, 13.35], [13.71, 2.06, 7.39], [2.76, 11.45, 0.85], [2.44, 0.32, 13.21], [8.89, 11.97, 4.74], [6.79, 10.28, 13.4], [0.22, 5.65, 1.22], [8.16, 11.64, 10.08], [11.18, 14.07, 3.5], [11.8, 1.51, 10.35], [5.52, 0.86, 12.01], [5.29, 12.0, 4.5], [12.48, 3.64, 3.21], [4.93, 1.42, 8.88], [12.18, 11.69, 10.3], [5.09, 0.63, 1.01], [10.95, 7.16, 12.6], [13.75, 9.15, 1.36], [10.49, 4.43, 0.42], [7.37, 2.48, 2.44], [9.88, 5.79, 6.84], [9.86, 8.65, 9.17], [0.97, 11.87, 8.25], [3.74, 9.42, 12.49], [7.09, 7.25, 8.85], [9.35, 6.23, 11.73], [4.95, 8.77, 1.47], [4.06, 5.19, 11.98], [1.55, 7.49, 10.41], [3.06, 1.47, 5.93], [12.96, 5.05, 6.23], [8.59, 0.59, 11.07], [3.49, 12.77, 10.53], [12.1, 1.52, 0.33], [4.98, 10.91, 7.82], [6.56, 8.71, 10.26], [12.36, 9.94, 7.26], [9.18, 12.37, 1.4]], "Se": [[13.71, 11.25, 4.34], [12.26, 5.04, 10.15], [8.57, 9.32, 0.02], [2.35, 3.93, 9.04], [0.89, 3.65, 12.64], [9.32, 12.87, 11.62], [0.88, 12.94, 3.53], [0.83, 11.46, 11.86], [13.59, 0.86, 5.55], [6.38, 1.36, 5.5], [1.68, 0.53, 0.96], [3.43, 9.14, 5.11], [0.56, 0.5, 10.45], [10.75, 9.26, 2.41], [10.42, 0.23, 14.18], [5.86, 4.59, 10.85], [6.86, 9.97, 6.88], [10.15, 2.67, 5.42], [9.36, 8.88, 5.78], [0.14, 7.37, 12.11], [2.42, 6.63, 7.23], [5.42, 5.84, 8.88], [7.15, 3.39, 13.56], [9.09, 5.61, 1.61], [4.83, 4.36, 4.41], [2.92, 7.96, 1.35], [0.28, 7.62, 4.42], [1.37, 3.58, 4.04], [8.88, 3.51, 9.54]]}}, "density": {"method": "The volume that VASP's r²SCAN+rVV10 gave after the learned potential's quench.", "known_error": "It was about 4% under the measured density in 32 chalcogenide glasses and films.", "g_per_cm3": 3.49}, "thermal_conductivity": {"method": "Calculated by the harmonic theory of Allen and Feldman, in r²SCAN+rVV10 without spin, by our plane-wave PAW DFT code. That relaxed the cell's atoms again at its volume, to 0.003 eV/Å, and found its force constants by perturbation theory, at 300 eV and Γ. They were interpolated to 4×4×4 wavevectors. The long-ranged forces of the Born charges are left out in this cell, where the filled and empty levels at that k-point, which may be a defect's, lie within 0.5 eV, and the levels there are smeared by 0.05 eV. A mode's diffusivity sums its couplings to the others by the heat flux, and we gave that sum's delta function a Gaussian's standard deviation of 0.46 meV, which is four spacings of the lower half of the modes. The modes have Bose–Einstein statistics, and the structure is frozen at every temperature. Anharmonicity, the long free paths of sound waves, any electrons' heat and a film's interfaces are left out.", "known_error": "It usually reads low, and it failed its check on changes. For about 35 chalcogenide glasses and films at room temperature, it gave a median of about 0.75 of the measured value, and 0.6 to 1.15 for eight in ten. Most bulk selenides read about 0.7, as did Ge₂Sb₂Te₅, the best-measured film, while one laboratory's films and two Te-rich glasses mostly read high. It followed the changes among bulk Ge–Ga–Se glasses, but among like tellurides it did worse than assuming none. Other temperatures are unchecked, and many such glasses soften or crystallise below 600 K.", "cautions": ["Some of these results are doubtful; see the notes after them."], "at_300_k_w_per_m_k": 0.15, "along_x_y_and_z_at_300_k_w_per_m_k": [0.16, 0.14, 0.152], "by_temperature_w_per_m_k": {"100 K": 0.135, "150 K": 0.143, "200 K": 0.147, "250 K": 0.149, "300 K": 0.15, "400 K": 0.152, "500 K": 0.152, "600 K": 0.153}, "notes_on_the_results": {"cautions": ["In this cell, some interpolated modes away from Γ are imaginary, and are left out."]}}, "run_times": ["r²SCAN+rVV10 relaxation, perturbation theory and Allen–Feldman sums in our DFT code (103 atoms): 712 s on 16 vCPUs (AMD EPYC)."]}